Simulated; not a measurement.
{"material": "Hg in Ag", "family": "solutes and stacking faults in silver and gold", "design": {"metal": "Ag", "solute": "Hg"}, "subject": "A solute's effect on the intrinsic stacking fault of an fcc metal", "method": "The DFT code: r²SCAN with PAW at 420 eV and Gaussian smearing of 0.2 eV, extrapolated to none. Periodic stacks of six close-packed layers of four atoms, with and without an intrinsic fault, have their atoms relaxed in a fixed cell, on a mesh of 15×15×5 k-points, or 17×17×6 in Cu. A solute's volume comes from the stress in a cube of 108 atoms, which the learned potential PET-OMat relaxes first. It has 6×6×6 k-points, or 3×3×3 where a solute off centre leaves too little symmetry, which moved three solutes' volumes by 0.3 to 0.8 Å³. Solutes from Ti to Co, Nb to Ru and Ta to Os are given a starting spin. If PET-OMat finds that a rattle lowers any stack with the solute, all four start from its rattled minima. Those stacks, and the ones with spin in Ag or Au, have 11×11×4 k-points, or 13×13×5 in Cu.", "check_against_measurements": {"summary": "Six pure metals' faults were compared with the medians of electron microscopy's values (among them Cockayne 1971, Stobbs 1971, Jenkins 1972, Carter 1977, Mills 1989 and Balk 2001), and the ratio between two of them was about 30% off. Five solutes' slopes were 1.6 mJ/m² off for each at.%, against 2.7 for predicting no change: Sn in Ag (Ruff 1967), and in Cu, where ours were all steeper, Al (Carter 1977 and others), Mn (Phil. Mag. A 56, 161, 1987), Zn (Howie 1961) and Ge (J. Phys. Soc. Japan 18 Suppl. II, 118, 1963), the last two being single alloys of 8 to 10 at.% that we set against other studies' pure Cu. A sixth, Mg in Al (Kritzinger 1967), whose measured change is within its own error, was missed by 36. Those slopes took the pure metal as the zero. After tests in thicker stacks the third layer replaced it, and the same five are then 0.95 mJ/m² off, which is no fresh test. Differences between solutes were tested only within Cu, while nothing checks a solute in Au or the added volume.", "properties": {"slope of the stacking-fault energy": {"bar": "missed, with an error of 1.6 mJ/m² on five solutes in Cu and Ag, which is just at the bar and beats the 2.7 of predicting no change, though counting an imprecise measurement in Al would make both about 15, and the slope's zero has since been changed", "least_change_taken_as_resolved": "2.4 mJ/m² per at.%"}}}, "limits": "All is at 0 K. The solute takes the place of a metal atom and lies at random, so it doesn't gather at the fault, and whether it would dissolve or precipitate isn't tested. Each solute has six images of itself two bond lengths away in its layer, with their spins parallel. The third layer is the slope's zero, which leaves out whatever the solute does from afar, as by swelling the lattice. For six solutes in Cu, five of them picked since their third layer lay far from the pure metal's value, stacks of twelve layers gave slopes within 1.0 mJ/m² of these with their own farthest layer as the zero, and within 2.6 with the pure metal as the zero. All four slopes that were checked in Cu were 0.4 to 1.2 mJ/m² too negative, so the sign of a slope smaller than that is unsure. A solute with spin starts from one state in each cell, and no lower one is sought. In the DFT code, another start lowered the unrelaxed stack with the solute beside the fault by 0.04 to 0.06 eV for Ti in Ag, by 0.02 for V in Au, and by under 0.01 for six other pairs. There 0.01 eV is 0.4 mJ/m² in the slope, so the sign of Ti's in Ag is unsure.", "values": [{"property": "volume that one dissolved atom adds", "value": 4.005, "unit": "Å³"}, {"property": "stacking-fault energy of the pure metal", "value": 18.212, "unit": "mJ/m²"}, {"property": "slope of the stacking-fault energy", "value": -0.766, "unit": "mJ/m² per at.%"}], "report": "Ag is fcc here, with a = 4.105 Å and a bulk modulus of 102 GPa.\nIn the grain, Hg (in place of one Ag, 12 neighbours at 2.93 Å and the next at 4.11) changes the volume by +4.01 Å³, or +23% of one Ag atom's. The learned potential PET-OMat relaxed that cell, and r²SCAN's forces on it were too small to ask for a further step.\nAt 0 K, the intrinsic stacking fault of pure Ag costs 18.2 mJ/m². With Hg as a quarter of the first, second or third layer from the fault, it costs 11.1, 16.9 or 18.8. In so thin a stack the solute's images can shift all three alike, so the third is taken as the zero. A random solution has the first two's differences from it on both sides of the fault, so each at.% changes the fault's energy by -0.77 mJ/m².", "cells": [{"cell": "clean grain", "dft_version": "0.2.0", "k_mesh": [6, 6, 6], "energy_eV": -821225.5032094361, "stress_GPa": [[0.0319, -0.0, 0.0], [-0.0, 0.0319, -0.0], [0.0, -0.0, 0.0319]], "total_site_moment_bohr_magnetons": 0.0, "start_made_by": "the ideal lattice", "start_angstrom": {"symbols": ["Ag", "Ag", "Ag", "Ag", "Ag", "Ag", "Ag", "Ag", "Ag", "Ag", "Ag", "Ag", "Ag", "Ag", "Ag", "Ag", "Ag", "Ag", "Ag", "Ag", "Ag", "Ag", "Ag", "Ag", "Ag", "Ag", "Ag", "Ag", "Ag", "Ag", "Ag", "Ag", "Ag", "Ag", "Ag", "Ag", "Ag", "Ag", "Ag", "Ag", "Ag", "Ag", "Ag", "Ag", "Ag", "Ag", "Ag", "Ag", "Ag", "Ag", "Ag", "Ag", "Ag", "Ag", "Ag", "Ag", "Ag", "Ag", "Ag", "Ag", "Ag", "Ag", "Ag", "Ag", "Ag", "Ag", "Ag", "Ag", "Ag", "Ag", "Ag", "Ag", "Ag", "Ag", "Ag", "Ag", "Ag", "Ag", "Ag", "Ag", "Ag", "Ag", "Ag", "Ag", "Ag", "Ag", "Ag", "Ag", "Ag", "Ag", "Ag", "Ag", "Ag", "Ag", "Ag", "Ag", "Ag", "Ag", "Ag", "Ag", "Ag", "Ag", "Ag", "Ag", "Ag", "Ag", "Ag", "Ag"], "cell": [[12.3144, 0.0, 0.0], [0.0, 12.3144, 0.0], [0.0, 0.0, 12.3144]], "positions": [[0.0, 0.0, 0.0], [0.0, 2.0524, 2.0524], [2.0524, 0.0, 2.0524], [2.0524, 2.0524, 0.0], [0.0, 0.0, 4.1048], [0.0, 2.0524, 6.1572], [2.0524, 0.0, 6.1572], [2.0524, 2.0524, 4.1048], [0.0, 0.0, 8.2096], [0.0, 2.0524, 10.262], [2.0524, 0.0, 10.262], [2.0524, 2.0524, 8.2096], [0.0, 4.1048, 0.0], [0.0, 6.1572, 2.0524], [2.0524, 4.1048, 2.0524], [2.0524, 6.1572, 0.0], [0.0, 4.1048, 4.1048], [0.0, 6.1572, 6.1572], [2.0524, 4.1048, 6.1572], [2.0524, 6.1572, 4.1048], [0.0, 4.1048, 8.2096], [0.0, 6.1572, 10.262], [2.0524, 4.1048, 10.262], [2.0524, 6.1572, 8.2096], [0.0, 8.2096, 0.0], [0.0, 10.262, 2.0524], [2.0524, 8.2096, 2.0524], [2.0524, 10.262, 0.0], [0.0, 8.2096, 4.1048], [0.0, 10.262, 6.1572], [2.0524, 8.2096, 6.1572], [2.0524, 10.262, 4.1048], [0.0, 8.2096, 8.2096], [0.0, 10.262, 10.262], [2.0524, 8.2096, 10.262], [2.0524, 10.262, 8.2096], [4.1048, 0.0, 0.0], [4.1048, 2.0524, 2.0524], [6.1572, 0.0, 2.0524], [6.1572, 2.0524, 0.0], [4.1048, 0.0, 4.1048], [4.1048, 2.0524, 6.1572], [6.1572, 0.0, 6.1572], [6.1572, 2.0524, 4.1048], [4.1048, 0.0, 8.2096], [4.1048, 2.0524, 10.262], [6.1572, 0.0, 10.262], [6.1572, 2.0524, 8.2096], [4.1048, 4.1048, 0.0], [4.1048, 6.1572, 2.0524], [6.1572, 4.1048, 2.0524], [6.1572, 6.1572, 0.0], [4.1048, 4.1048, 4.1048], [4.1048, 6.1572, 6.1572], [6.1572, 4.1048, 6.1572], [6.1572, 6.1572, 4.1048], [4.1048, 4.1048, 8.2096], [4.1048, 6.1572, 10.262], [6.1572, 4.1048, 10.262], [6.1572, 6.1572, 8.2096], [4.1048, 8.2096, 0.0], [4.1048, 10.262, 2.0524], [6.1572, 8.2096, 2.0524], [6.1572, 10.262, 0.0], [4.1048, 8.2096, 4.1048], [4.1048, 10.262, 6.1572], [6.1572, 8.2096, 6.1572], [6.1572, 10.262, 4.1048], [4.1048, 8.2096, 8.2096], [4.1048, 10.262, 10.262], [6.1572, 8.2096, 10.262], [6.1572, 10.262, 8.2096], [8.2096, 0.0, 0.0], [8.2096, 2.0524, 2.0524], [10.262, 0.0, 2.0524], [10.262, 2.0524, 0.0], [8.2096, 0.0, 4.1048], [8.2096, 2.0524, 6.1572], [10.262, 0.0, 6.1572], [10.262, 2.0524, 4.1048], [8.2096, 0.0, 8.2096], [8.2096, 2.0524, 10.262], [10.262, 0.0, 10.262], [10.262, 2.0524, 8.2096], [8.2096, 4.1048, 0.0], [8.2096, 6.1572, 2.0524], [10.262, 4.1048, 2.0524], [10.262, 6.1572, 0.0], [8.2096, 4.1048, 4.1048], [8.2096, 6.1572, 6.1572], [10.262, 4.1048, 6.1572], [10.262, 6.1572, 4.1048], [8.2096, 4.1048, 8.2096], [8.2096, 6.1572, 10.262], [10.262, 4.1048, 10.262], [10.262, 6.1572, 8.2096], [8.2096, 8.2096, 0.0], [8.2096, 10.262, 2.0524], [10.262, 8.2096, 2.0524], [10.262, 10.262, 0.0], [8.2096, 8.2096, 4.1048], [8.2096, 10.262, 6.1572], [10.262, 8.2096, 6.1572], [10.262, 10.262, 4.1048], [8.2096, 8.2096, 8.2096], [8.2096, 10.262, 10.262], [10.262, 8.2096, 10.262], [10.262, 10.262, 8.2096]]}, "relaxed_by_dft_angstrom": {"symbols": ["Ag", "Ag", "Ag", "Ag", "Ag", "Ag", "Ag", "Ag", "Ag", "Ag", "Ag", "Ag", "Ag", "Ag", "Ag", "Ag", "Ag", "Ag", "Ag", "Ag", "Ag", "Ag", "Ag", "Ag", "Ag", "Ag", "Ag", "Ag", "Ag", "Ag", "Ag", "Ag", "Ag", "Ag", "Ag", "Ag", "Ag", "Ag", "Ag", "Ag", "Ag", "Ag", "Ag", "Ag", "Ag", "Ag", "Ag", "Ag", "Ag", "Ag", "Ag", "Ag", "Ag", "Ag", "Ag", "Ag", "Ag", "Ag", "Ag", "Ag", "Ag", "Ag", "Ag", "Ag", "Ag", "Ag", "Ag", "Ag", "Ag", "Ag", "Ag", "Ag", "Ag", "Ag", "Ag", "Ag", "Ag", "Ag", "Ag", "Ag", "Ag", "Ag", "Ag", "Ag", "Ag", "Ag", "Ag", "Ag", "Ag", "Ag", "Ag", "Ag", "Ag", "Ag", "Ag", "Ag", "Ag", "Ag", "Ag", "Ag", "Ag", "Ag", "Ag", "Ag", "Ag", "Ag", "Ag", "Ag"], "cell": [[12.3144, 0.0, 0.0], [0.0, 12.3144, 0.0], [0.0, 0.0, 12.3144]], "positions": [[0.0, 0.0, 0.0], [0.0, 2.0524, 2.0524], [2.0524, 0.0, 2.0524], [2.0524, 2.0524, 0.0], [0.0, 0.0, 4.1048], [0.0, 2.0524, 6.1572], [2.0524, 0.0, 6.1572], [2.0524, 2.0524, 4.1048], [0.0, 0.0, 8.2096], [0.0, 2.0524, 10.262], [2.0524, 0.0, 10.262], [2.0524, 2.0524, 8.2096], [0.0, 4.1048, 0.0], [0.0, 6.1572, 2.0524], [2.0524, 4.1048, 2.0524], [2.0524, 6.1572, 0.0], [0.0, 4.1048, 4.1048], [0.0, 6.1572, 6.1572], [2.0524, 4.1048, 6.1572], [2.0524, 6.1572, 4.1048], [0.0, 4.1048, 8.2096], [0.0, 6.1572, 10.262], [2.0524, 4.1048, 10.262], [2.0524, 6.1572, 8.2096], [0.0, 8.2096, 0.0], [0.0, 10.262, 2.0524], [2.0524, 8.2096, 2.0524], [2.0524, 10.262, 0.0], [0.0, 8.2096, 4.1048], [0.0, 10.262, 6.1572], [2.0524, 8.2096, 6.1572], [2.0524, 10.262, 4.1048], [0.0, 8.2096, 8.2096], [0.0, 10.262, 10.262], [2.0524, 8.2096, 10.262], [2.0524, 10.262, 8.2096], [4.1048, 0.0, 0.0], [4.1048, 2.0524, 2.0524], [6.1572, 0.0, 2.0524], [6.1572, 2.0524, 0.0], [4.1048, 0.0, 4.1048], [4.1048, 2.0524, 6.1572], [6.1572, 0.0, 6.1572], [6.1572, 2.0524, 4.1048], [4.1048, 0.0, 8.2096], [4.1048, 2.0524, 10.262], [6.1572, 0.0, 10.262], [6.1572, 2.0524, 8.2096], [4.1048, 4.1048, 0.0], [4.1048, 6.1572, 2.0524], [6.1572, 4.1048, 2.0524], [6.1572, 6.1572, 0.0], [4.1048, 4.1048, 4.1048], [4.1048, 6.1572, 6.1572], [6.1572, 4.1048, 6.1572], [6.1572, 6.1572, 4.1048], [4.1048, 4.1048, 8.2096], [4.1048, 6.1572, 10.262], [6.1572, 4.1048, 10.262], [6.1572, 6.1572, 8.2096], [4.1048, 8.2096, 0.0], [4.1048, 10.262, 2.0524], [6.1572, 8.2096, 2.0524], [6.1572, 10.262, 0.0], [4.1048, 8.2096, 4.1048], [4.1048, 10.262, 6.1572], [6.1572, 8.2096, 6.1572], [6.1572, 10.262, 4.1048], [4.1048, 8.2096, 8.2096], [4.1048, 10.262, 10.262], [6.1572, 8.2096, 10.262], [6.1572, 10.262, 8.2096], [8.2096, 0.0, 0.0], [8.2096, 2.0524, 2.0524], [10.262, 0.0, 2.0524], [10.262, 2.0524, 0.0], [8.2096, 0.0, 4.1048], [8.2096, 2.0524, 6.1572], [10.262, 0.0, 6.1572], [10.262, 2.0524, 4.1048], [8.2096, 0.0, 8.2096], [8.2096, 2.0524, 10.262], [10.262, 0.0, 10.262], [10.262, 2.0524, 8.2096], [8.2096, 4.1048, 0.0], [8.2096, 6.1572, 2.0524], [10.262, 4.1048, 2.0524], [10.262, 6.1572, 0.0], [8.2096, 4.1048, 4.1048], [8.2096, 6.1572, 6.1572], [10.262, 4.1048, 6.1572], [10.262, 6.1572, 4.1048], [8.2096, 4.1048, 8.2096], [8.2096, 6.1572, 10.262], [10.262, 4.1048, 10.262], [10.262, 6.1572, 8.2096], [8.2096, 8.2096, 0.0], [8.2096, 10.262, 2.0524], [10.262, 8.2096, 2.0524], [10.262, 10.262, 0.0], [8.2096, 8.2096, 4.1048], [8.2096, 10.262, 6.1572], [10.262, 8.2096, 6.1572], [10.262, 10.262, 4.1048], [8.2096, 8.2096, 8.2096], [8.2096, 10.262, 10.262], [10.262, 8.2096, 10.262], [10.262, 10.262, 8.2096]]}}, {"cell": "grain with one Hg", "site": "in place of one Ag, 12 neighbours at 2.93 Å and the next at 4.11", "energy_from_the_grain_eV": 0.0, "k_mesh": [6, 6, 6], "energy_eV": -827449.3416110385, "stress_GPa": [[-0.1873, -0.0, -0.0], [-0.0, -0.1873, -0.0], [-0.0, -0.0, -0.1873]], "total_site_moment_bohr_magnetons": 0.0, "start_made_by": "relaxation in the learned potential PET-OMat", "start_angstrom": {"symbols": ["Hg", "Ag", "Ag", "Ag", "Ag", "Ag", "Ag", "Ag", "Ag", "Ag", "Ag", "Ag", "Ag", "Ag", "Ag", "Ag", "Ag", "Ag", "Ag", "Ag", "Ag", "Ag", "Ag", "Ag", "Ag", "Ag", "Ag", "Ag", "Ag", "Ag", "Ag", "Ag", "Ag", "Ag", "Ag", "Ag", "Ag", "Ag", "Ag", "Ag", "Ag", "Ag", "Ag", "Ag", "Ag", "Ag", "Ag", "Ag", "Ag", "Ag", "Ag", "Ag", "Ag", "Ag", "Ag", "Ag", "Ag", "Ag", "Ag", "Ag", "Ag", "Ag", "Ag", "Ag", "Ag", "Ag", "Ag", "Ag", "Ag", "Ag", "Ag", "Ag", "Ag", "Ag", "Ag", "Ag", "Ag", "Ag", "Ag", "Ag", "Ag", "Ag", "Ag", "Ag", "Ag", "Ag", "Ag", "Ag", "Ag", "Ag", "Ag", "Ag", "Ag", "Ag", "Ag", "Ag", "Ag", "Ag", "Ag", "Ag", "Ag", "Ag", "Ag", "Ag", "Ag", "Ag", "Ag", "Ag"], "cell": [[12.3144, 0.0, 0.0], [0.0, 12.3144, 0.0], [0.0, 0.0, 12.3144]], "positions": [[0.001141, 0.002503, 0.005775], [0.001141, 2.077128, 2.0804], [2.075766, 0.002503, 2.0804], [2.075766, 2.077128, 0.005775], [0.001141, 0.002503, 4.118418], [0.001141, 2.057319, 6.162975], [2.055958, 0.002503, 6.162975], [2.057173, 2.058535, 4.116016], [0.001141, 0.002503, 8.207532], [0.001141, 2.077128, 10.24555], [2.075766, 0.002503, 10.24555], [2.057173, 2.058535, 8.209934], [0.001141, 4.115146, 0.005775], [0.001141, 6.159703, 2.060591], [2.057173, 4.112744, 2.061807], [2.055958, 6.159703, 0.005775], [0.001141, 4.113172, 4.116444], [0.001141, 6.159703, 6.162975], [2.055545, 4.109256, 6.162975], [2.055545, 6.159703, 4.112528], [0.001141, 4.113172, 8.209506], [0.001141, 6.159703, 10.265359], [2.057173, 4.112744, 10.264143], [2.055545, 6.159703, 8.213422], [0.001141, 8.20426, 0.005775], [0.001141, 10.242278, 2.0804], [2.057173, 8.206662, 2.061807], [2.075766, 10.242278, 0.005775], [0.001141, 8.206234, 4.116444], [0.001141, 10.262087, 6.162975], [2.055545, 8.210151, 6.162975], [2.057173, 10.260871, 4.116016], [0.001141, 8.206234, 8.209506], [0.001141, 10.242278, 10.24555], [2.057173, 8.206662, 10.264143], [2.057173, 10.260871, 8.209934], [4.113784, 0.002503, 0.005775], [4.111383, 2.058535, 2.061807], [6.158341, 0.002503, 2.060591], [6.158341, 2.057319, 0.005775], [4.111811, 0.002503, 4.116444], [4.107894, 2.056907, 6.162975], [6.158341, 0.002503, 6.162975], [6.158341, 2.056907, 4.112528], [4.111811, 0.002503, 8.209506], [4.111383, 2.058535, 10.264143], [6.158341, 0.002503, 10.265359], [6.158341, 2.056907, 8.213422], [4.111811, 4.113172, 0.005775], [4.107894, 6.159703, 2.060179], [6.158341, 4.109256, 2.060179], [6.158341, 6.159703, 0.005775], [4.10793, 4.109292, 4.112564], [4.107198, 6.159703, 6.162975], [6.158341, 4.10856, 6.162975], [6.158341, 6.159703, 4.111832], [4.10793, 4.109292, 8.213387], [4.107894, 6.159703, 10.265772], [6.158341, 4.109256, 10.265772], [6.158341, 6.159703, 8.214118], [4.111811, 8.206234, 0.005775], [4.111383, 10.260871, 2.061807], [6.158341, 8.210151, 2.060179], [6.158341, 10.262087, 0.005775], [4.10793, 8.210115, 4.112564], [4.107894, 10.2625, 6.162975], [6.158341, 8.210846, 6.162975], [6.158341, 10.2625, 4.112528], [4.10793, 8.210115, 8.213387], [4.111383, 10.260871, 10.264143], [6.158341, 8.210151, 10.265772], [6.158341, 10.2625, 8.213422], [8.202899, 0.002503, 0.005775], [8.2053, 2.058535, 2.061807], [10.240917, 0.002503, 2.0804], [10.240917, 2.077128, 0.005775], [8.204872, 0.002503, 4.116444], [8.208789, 2.056907, 6.162975], [10.260725, 0.002503, 6.162975], [10.25951, 2.058535, 4.116016], [8.204872, 0.002503, 8.209506], [8.2053, 2.058535, 10.264143], [10.240917, 0.002503, 10.24555], [10.25951, 2.058535, 8.209934], [8.204872, 4.113172, 0.005775], [8.208789, 6.159703, 2.060179], [10.25951, 4.112744, 2.061807], [10.260725, 6.159703, 0.005775], [8.208753, 4.109292, 4.112564], [8.209485, 6.159703, 6.162975], [10.261138, 4.109256, 6.162975], [10.261138, 6.159703, 4.112528], [8.208753, 4.109292, 8.213387], [8.208789, 6.159703, 10.265772], [10.25951, 4.112744, 10.264143], [10.261138, 6.159703, 8.213422], [8.204872, 8.206234, 0.005775], [8.2053, 10.260871, 2.061807], [10.25951, 8.206662, 2.061807], [10.240917, 10.242278, 0.005775], [8.208753, 8.210115, 4.112564], [8.208789, 10.2625, 6.162975], [10.261138, 8.210151, 6.162975], [10.25951, 10.260871, 4.116016], [8.208753, 8.210115, 8.213387], [8.2053, 10.260871, 10.264143], [10.25951, 8.206662, 10.264143], [10.25951, 10.260871, 8.209934]]}, "relaxed_by_dft_angstrom": {"symbols": ["Hg", "Ag", "Ag", "Ag", "Ag", "Ag", "Ag", "Ag", "Ag", "Ag", "Ag", "Ag", "Ag", "Ag", "Ag", "Ag", "Ag", "Ag", "Ag", "Ag", "Ag", "Ag", "Ag", "Ag", "Ag", "Ag", "Ag", "Ag", "Ag", "Ag", "Ag", "Ag", "Ag", "Ag", "Ag", "Ag", "Ag", "Ag", "Ag", "Ag", "Ag", "Ag", "Ag", "Ag", "Ag", "Ag", "Ag", "Ag", "Ag", "Ag", "Ag", "Ag", "Ag", "Ag", "Ag", "Ag", "Ag", "Ag", "Ag", "Ag", "Ag", "Ag", "Ag", "Ag", "Ag", "Ag", "Ag", "Ag", "Ag", "Ag", "Ag", "Ag", "Ag", "Ag", "Ag", "Ag", "Ag", "Ag", "Ag", "Ag", "Ag", "Ag", "Ag", "Ag", "Ag", "Ag", "Ag", "Ag", "Ag", "Ag", "Ag", "Ag", "Ag", "Ag", "Ag", "Ag", "Ag", "Ag", "Ag", "Ag", "Ag", "Ag", "Ag", "Ag", "Ag", "Ag", "Ag", "Ag"], "cell": [[12.3144, 0.0, 0.0], [0.0, 12.3144, 0.0], [0.0, 0.0, 12.3144]], "positions": [[0.001141, 0.002503, 0.005775], [0.001141, 2.077128, 2.0804], [2.075766, 0.002503, 2.0804], [2.075766, 2.077128, 0.005775], [0.001141, 0.002503, 4.118418], [0.001141, 2.057319, 6.162975], [2.055958, 0.002503, 6.162975], [2.057173, 2.058535, 4.116016], [0.001141, 0.002503, 8.207532], [0.001141, 2.077128, 10.24555], [2.075766, 0.002503, 10.24555], [2.057173, 2.058535, 8.209934], [0.001141, 4.115146, 0.005775], [0.001141, 6.159703, 2.060591], [2.057173, 4.112744, 2.061807], [2.055958, 6.159703, 0.005775], [0.001141, 4.113172, 4.116444], [0.001141, 6.159703, 6.162975], [2.055545, 4.109256, 6.162975], [2.055545, 6.159703, 4.112528], [0.001141, 4.113172, 8.209506], [0.001141, 6.159703, 10.265359], [2.057173, 4.112744, 10.264143], [2.055545, 6.159703, 8.213422], [0.001141, 8.20426, 0.005775], [0.001141, 10.242278, 2.0804], [2.057173, 8.206662, 2.061807], [2.075766, 10.242278, 0.005775], [0.001141, 8.206234, 4.116444], [0.001141, 10.262087, 6.162975], [2.055545, 8.21015, 6.162975], [2.057173, 10.260871, 4.116016], [0.001141, 8.206234, 8.209506], [0.001141, 10.242278, 10.24555], [2.057173, 8.206662, 10.264143], [2.057173, 10.260871, 8.209934], [4.113784, 0.002503, 0.005775], [4.111383, 2.058535, 2.061807], [6.158341, 0.002503, 2.060591], [6.158341, 2.057319, 0.005775], [4.111811, 0.002503, 4.116444], [4.107894, 2.056907, 6.162975], [6.158341, 0.002503, 6.162975], [6.158341, 2.056907, 4.112528], [4.111811, 0.002503, 8.209506], [4.111383, 2.058535, 10.264143], [6.158341, 0.002503, 10.265359], [6.158341, 2.056907, 8.213422], [4.111811, 4.113172, 0.005775], [4.107894, 6.159703, 2.060179], [6.158341, 4.109256, 2.060179], [6.158341, 6.159703, 0.005775], [4.10793, 4.109292, 4.112564], [4.107198, 6.159703, 6.162975], [6.158341, 4.10856, 6.162975], [6.158341, 6.159703, 4.111832], [4.10793, 4.109292, 8.213387], [4.107894, 6.159703, 10.265772], [6.158341, 4.109256, 10.265772], [6.158341, 6.159703, 8.214118], [4.111811, 8.206234, 0.005775], [4.111383, 10.260871, 2.061807], [6.158341, 8.21015, 2.060179], [6.158341, 10.262087, 0.005775], [4.10793, 8.210115, 4.112564], [4.107894, 10.2625, 6.162975], [6.158341, 8.210846, 6.162975], [6.158341, 10.2625, 4.112528], [4.10793, 8.210115, 8.213387], [4.111383, 10.260871, 10.264143], [6.158341, 8.21015, 10.265772], [6.158341, 10.2625, 8.213422], [8.202899, 0.002503, 0.005775], [8.2053, 2.058535, 2.061807], [10.240916, 0.002503, 2.0804], [10.240916, 2.077128, 0.005775], [8.204872, 0.002503, 4.116444], [8.208789, 2.056907, 6.162975], [10.260725, 0.002503, 6.162975], [10.25951, 2.058535, 4.116016], [8.204872, 0.002503, 8.209506], [8.2053, 2.058535, 10.264143], [10.240916, 0.002503, 10.24555], [10.25951, 2.058535, 8.209934], [8.204872, 4.113172, 0.005775], [8.208789, 6.159703, 2.060179], [10.25951, 4.112744, 2.061807], [10.260725, 6.159703, 0.005775], [8.208753, 4.109292, 4.112564], [8.209484, 6.159703, 6.162975], [10.261138, 4.109256, 6.162975], [10.261138, 6.159703, 4.112528], [8.208753, 4.109292, 8.213387], [8.208789, 6.159703, 10.265772], [10.25951, 4.112744, 10.264143], [10.261138, 6.159703, 8.213422], [8.204872, 8.206234, 0.005775], [8.2053, 10.260871, 2.061807], [10.25951, 8.206662, 2.061807], [10.240916, 10.242278, 0.005775], [8.208753, 8.210115, 4.112564], [8.208789, 10.2625, 6.162975], [10.261138, 8.21015, 6.162975], [10.25951, 10.260871, 4.116016], [8.208753, 8.210115, 8.213387], [8.2053, 10.260871, 10.264143], [10.25951, 8.206662, 10.264143], [10.25951, 10.260871, 8.209934]]}}, {"cell": "close-packed stack, pure, with no fault", "dft_version": "0.2.0", "k_mesh": [15, 15, 5], "energy_eV": -182494.56517566176, "stress_GPa": [[0.1023, 0.0, 0.0], [0.0, 0.1023, 0.0], [0.0, 0.0, -0.0302]], "total_site_moment_bohr_magnetons": 0.0, "start_made_by": "the ideal lattice", "start_angstrom": {"symbols": ["Ag", "Ag", "Ag", "Ag", "Ag", "Ag", "Ag", "Ag", "Ag", "Ag", "Ag", "Ag", "Ag", "Ag", "Ag", "Ag", "Ag", "Ag", "Ag", "Ag", "Ag", "Ag", "Ag", "Ag"], "cell": [[5.805347, -0.0, 0.0], [2.902673, 5.027578, 0.0], [0.0, 0.0, 14.220137]], "positions": [[0.0, 0.0, 0.0], [1.451337, 2.513789, 0.0], [2.902673, -0.0, 0.0], [4.35401, 2.513789, 0.0], [1.451337, 0.83793, 2.370023], [2.902673, 3.351718, 2.370023], [4.35401, 0.83793, 2.370023], [5.805347, 3.351718, 2.370023], [2.902673, 1.675859, 4.740046], [4.35401, 4.189648, 4.740046], [5.805347, 1.675859, 4.740046], [7.256683, 4.189648, 4.740046], [4.35401, 2.513789, 7.110069], [2.902673, 0.0, 7.110069], [1.451337, 2.513789, 7.110069], [-0.0, 0.0, 7.110069], [5.805347, 3.351718, 9.480091], [4.35401, 0.83793, 9.480091], [2.902673, 3.351718, 9.480091], [1.451337, 0.83793, 9.480091], [7.256683, 4.189648, 11.850114], [5.805347, 1.675859, 11.850114], [4.35401, 4.189648, 11.850114], [2.902673, 1.675859, 11.850114]]}, "relaxed_by_dft_angstrom": {"symbols": ["Ag", "Ag", "Ag", "Ag", "Ag", "Ag", "Ag", "Ag", "Ag", "Ag", "Ag", "Ag", "Ag", "Ag", "Ag", "Ag", "Ag", "Ag", "Ag", "Ag", "Ag", "Ag", "Ag", "Ag"], "cell": [[5.805347, 0.0, 0.0], [2.902673, 5.027578, 0.0], [0.0, 0.0, 14.220137]], "positions": [[-0.0, -0.0, 0.0], [1.451336, 2.513789, 0.0], [2.902674, -0.0, 0.0], [4.35401, 2.513789, 0.0], [1.451337, 0.837929, 2.370023], [2.902673, 3.351718, 2.370023], [4.35401, 0.837929, 2.370023], [5.805347, 3.351718, 2.370023], [2.902673, 1.675859, 4.740046], [4.35401, 4.189648, 4.740046], [5.805347, 1.675859, 4.740046], [7.256683, 4.189648, 4.740046], [4.35401, 2.513789, 7.110069], [2.902674, -0.0, 7.110069], [1.451336, 2.513789, 7.110069], [-0.0, -0.0, 7.110069], [5.805347, 3.351718, 9.480091], [4.35401, 0.837929, 9.480091], [2.902673, 3.351718, 9.480091], [1.451337, 0.837929, 9.480091], [7.256683, 4.189648, 11.850114], [5.805347, 1.675859, 11.850114], [4.35401, 4.189648, 11.850114], [2.902673, 1.675859, 11.850114]]}}, {"cell": "close-packed stack, pure, with a fault", "dft_version": "0.2.0", "k_mesh": [15, 15, 5], "energy_eV": -182494.53199913597, "stress_GPa": [[0.1084, -0.0008, 0.0215], [-0.0008, 0.1075, -0.0124], [0.0215, -0.0124, -0.2204]], "total_site_moment_bohr_magnetons": 0.0, "start_made_by": "the ideal lattice", "start_angstrom": {"symbols": ["Ag", "Ag", "Ag", "Ag", "Ag", "Ag", "Ag", "Ag", "Ag", "Ag", "Ag", "Ag", "Ag", "Ag", "Ag", "Ag", "Ag", "Ag", "Ag", "Ag", "Ag", "Ag", "Ag", "Ag"], "cell": [[5.805347, -0.0, 0.0], [2.902673, 5.027578, 0.0], [-1.451337, 0.83793, 14.220137]], "positions": [[0.0, 0.0, 0.0], [1.451337, 2.513789, 0.0], [2.902673, -0.0, 0.0], [4.35401, 2.513789, 0.0], [1.451337, 0.83793, 2.370023], [2.902673, 3.351718, 2.370023], [4.35401, 0.83793, 2.370023], [5.805347, 3.351718, 2.370023], [2.902673, 1.675859, 4.740046], [4.35401, 4.189648, 4.740046], [5.805347, 1.675859, 4.740046], [7.256683, 4.189648, 4.740046], [4.35401, 2.513789, 7.110069], [5.805347, 5.027578, 7.110069], [1.451337, 2.513789, 7.110069], [2.902673, 5.027578, 7.110069], [5.805347, 3.351718, 9.480091], [4.35401, 0.83793, 9.480091], [2.902673, 3.351718, 9.480091], [1.451337, 0.83793, 9.480091], [1.451337, 4.189648, 11.850114], [0.0, 1.675859, 11.850114], [4.35401, 4.189648, 11.850114], [2.902673, 1.675859, 11.850114]]}, "relaxed_by_dft_angstrom": {"symbols": ["Ag", "Ag", "Ag", "Ag", "Ag", "Ag", "Ag", "Ag", "Ag", "Ag", "Ag", "Ag", "Ag", "Ag", "Ag", "Ag", "Ag", "Ag", "Ag", "Ag", "Ag", "Ag", "Ag", "Ag"], "cell": [[5.805347, 0.0, 0.0], [2.902673, 5.027578, 0.0], [-1.451337, 0.83793, 14.220137]], "positions": [[-0.00011, 6.3e-05, 0.003446], [1.451227, 2.513852, 0.003446], [2.902564, 6.3e-05, 0.003446], [4.3539, 2.513852, 0.003446], [1.451288, 0.837958, 2.375123], [2.902624, 3.351747, 2.375123], [4.353961, 0.837958, 2.375123], [5.805298, 3.351747, 2.375123], [2.902654, 1.67587, 4.741737], [4.353991, 4.189659, 4.741737], [5.805328, 1.67587, 4.741737], [7.256664, 4.189659, 4.741737], [4.354029, 2.513778, 7.108378], [5.805366, 5.027567, 7.108378], [1.451356, 2.513778, 7.108378], [2.902692, 5.027567, 7.108378], [5.805396, 3.35169, 9.474992], [4.354059, 0.837901, 9.474992], [2.902722, 3.35169, 9.474992], [1.451386, 0.837901, 9.474992], [1.451446, 4.189585, 11.846668], [0.00011, 1.675796, 11.846668], [4.35412, 4.189585, 11.846668], [2.902783, 1.675796, 11.846668]]}}, {"cell": "close-packed stack, one Hg, with no fault", "k_mesh": [15, 15, 5], "energy_eV": -188718.3981222224, "stress_GPa": [[0.0485, 0.0, -0.0], [0.0, 0.0485, -0.0], [-0.0, -0.0, 0.0473]], "total_site_moment_bohr_magnetons": 0.0, "start_made_by": "the ideal lattice", "start_angstrom": {"symbols": ["Hg", "Ag", "Ag", "Ag", "Ag", "Ag", "Ag", "Ag", "Ag", "Ag", "Ag", "Ag", "Ag", "Ag", "Ag", "Ag", "Ag", "Ag", "Ag", "Ag", "Ag", "Ag", "Ag", "Ag"], "cell": [[5.823731, -0.0, -0.0], [2.911866, 5.043499, -0.0], [0.0, 0.0, 14.26517]], "positions": [[0.0, 0.0, 0.0], [1.455933, 2.52175, -0.0], [2.911866, -0.0, -0.0], [4.367799, 2.52175, -0.0], [1.455933, 0.840583, 2.377528], [2.911866, 3.362333, 2.377528], [4.367799, 0.840583, 2.377528], [5.823731, 3.362333, 2.377528], [2.911866, 1.681166, 4.755057], [4.367799, 4.202916, 4.755057], [5.823731, 1.681166, 4.755057], [7.279664, 4.202916, 4.755057], [4.367799, 2.52175, 7.132585], [2.911866, 0.0, 7.132585], [1.455933, 2.52175, 7.132585], [-0.0, 0.0, 7.132585], [5.823731, 3.362333, 9.510114], [4.367799, 0.840583, 9.510114], [2.911866, 3.362333, 9.510114], [1.455933, 0.840583, 9.510114], [7.279664, 4.202916, 11.887642], [5.823731, 1.681166, 11.887642], [4.367799, 4.202916, 11.887642], [2.911866, 1.681166, 11.887642]]}, "relaxed_by_dft_angstrom": {"symbols": ["Hg", "Ag", "Ag", "Ag", "Ag", "Ag", "Ag", "Ag", "Ag", "Ag", "Ag", "Ag", "Ag", "Ag", "Ag", "Ag", "Ag", "Ag", "Ag", "Ag", "Ag", "Ag", "Ag", "Ag"], "cell": [[5.823731, 0.0, 0.0], [2.911866, 5.043499, 0.0], [0.0, 0.0, 14.26517]], "positions": [[0.0, 0.0, 0.0], [1.455933, 2.52175, 0.0], [2.911866, 0.0, 0.0], [4.367799, 2.52175, 0.0], [1.467349, 0.847174, 2.41321], [2.911866, 3.349151, 2.41321], [4.356382, 0.847174, 2.41321], [5.823732, 3.362333, 2.394916], [2.911866, 1.681166, 4.774786], [4.368141, 4.202719, 4.766788], [5.823731, 1.681561, 4.766788], [7.279323, 4.202719, 4.766788], [4.367799, 2.52175, 7.132585], [2.911866, 0.0, 7.132585], [1.455933, 2.52175, 7.132585], [0.0, 0.0, 7.132585], [5.823732, 3.362333, 9.490384], [4.367457, 0.840781, 9.498383], [2.911866, 3.361938, 9.498383], [1.456275, 0.840781, 9.498383], [7.268248, 4.196325, 11.85196], [5.823731, 1.694349, 11.85196], [4.379215, 4.196325, 11.85196], [2.911866, 1.681166, 11.870254]]}}, {"cell": "close-packed stack, one Hg in layer 1 from a fault", "k_mesh": [15, 15, 5], "energy_eV": -188718.37780742766, "stress_GPa": [[0.0598, 0.0115, -0.0069], [0.0115, 0.073, 0.004], [-0.0069, 0.004, -0.0965]], "total_site_moment_bohr_magnetons": 0.0, "start_made_by": "the ideal lattice", "start_angstrom": {"symbols": ["Hg", "Ag", "Ag", "Ag", "Ag", "Ag", "Ag", "Ag", "Ag", "Ag", "Ag", "Ag", "Ag", "Ag", "Ag", "Ag", "Ag", "Ag", "Ag", "Ag", "Ag", "Ag", "Ag", "Ag"], "cell": [[5.823731, -0.0, -0.0], [2.911866, 5.043499, -0.0], [-1.455933, 0.840583, 14.26517]], "positions": [[0.0, 0.0, 0.0], [1.455933, 2.52175, -0.0], [2.911866, -0.0, -0.0], [4.367799, 2.52175, -0.0], [1.455933, 0.840583, 2.377528], [2.911866, 3.362333, 2.377528], [4.367799, 0.840583, 2.377528], [5.823731, 3.362333, 2.377528], [2.911866, 1.681166, 4.755057], [4.367799, 4.202916, 4.755057], [5.823731, 1.681166, 4.755057], [7.279664, 4.202916, 4.755057], [4.367799, 2.52175, 7.132585], [5.823731, 5.043499, 7.132585], [1.455933, 2.52175, 7.132585], [2.911866, 5.043499, 7.132585], [5.823731, 3.362333, 9.510114], [4.367799, 0.840583, 9.510114], [2.911866, 3.362333, 9.510114], [1.455933, 0.840583, 9.510114], [1.455933, 4.202916, 11.887642], [-0.0, 1.681166, 11.887642], [4.367799, 4.202916, 11.887642], [2.911866, 1.681166, 11.887642]]}, "relaxed_by_dft_angstrom": {"symbols": ["Hg", "Ag", "Ag", "Ag", "Ag", "Ag", "Ag", "Ag", "Ag", "Ag", "Ag", "Ag", "Ag", "Ag", "Ag", "Ag", "Ag", "Ag", "Ag", "Ag", "Ag", "Ag", "Ag", "Ag"], "cell": [[5.823731, 0.0, 0.0], [2.911866, 5.043499, 0.0], [-1.455933, 0.840583, 14.26517]], "positions": [[-1.2e-05, 7e-06, 0.002458], [1.457619, 2.520777, 0.002753], [2.911879, 0.001983, 0.003173], [4.366089, 2.520747, 0.003173], [1.466703, 0.84677, 2.415218], [2.911893, 3.349912, 2.415218], [4.357127, 0.846745, 2.41555], [5.823759, 3.362317, 2.396238], [2.911767, 1.681223, 4.775388], [4.368119, 4.202731, 4.76696], [5.823845, 1.681641, 4.76689], [7.27931, 4.202581, 4.76689], [4.368557, 2.521956, 7.131393], [5.823932, 5.042739, 7.131393], [1.455239, 2.52215, 7.131172], [2.911633, 5.043634, 7.131567], [5.822253, 3.363186, 9.493112], [4.367582, 0.840708, 9.495472], [2.913355, 3.362897, 9.492491], [1.456189, 0.839012, 9.492491], [1.455991, 4.190764, 11.851243], [0.010553, 1.687192, 11.851243], [4.367622, 4.203018, 11.868642], [2.901238, 1.687302, 11.851578]]}}, {"cell": "close-packed stack, one Hg in layer 2 from a fault", "k_mesh": [15, 15, 5], "energy_eV": -188718.36720519493, "stress_GPa": [[0.0493, 0.0116, -0.0051], [0.0116, 0.0628, 0.003], [-0.0051, 0.003, -0.1263]], "total_site_moment_bohr_magnetons": 0.0, "start_made_by": "the ideal lattice", "start_angstrom": {"symbols": ["Ag", "Ag", "Ag", "Ag", "Hg", "Ag", "Ag", "Ag", "Ag", "Ag", "Ag", "Ag", "Ag", "Ag", "Ag", "Ag", "Ag", "Ag", "Ag", "Ag", "Ag", "Ag", "Ag", "Ag"], "cell": [[5.823731, -0.0, -0.0], [2.911866, 5.043499, -0.0], [-1.455933, 0.840583, 14.26517]], "positions": [[0.0, 0.0, 0.0], [1.455933, 2.52175, -0.0], [2.911866, -0.0, -0.0], [4.367799, 2.52175, -0.0], [1.455933, 0.840583, 2.377528], [2.911866, 3.362333, 2.377528], [4.367799, 0.840583, 2.377528], [5.823731, 3.362333, 2.377528], [2.911866, 1.681166, 4.755057], [4.367799, 4.202916, 4.755057], [5.823731, 1.681166, 4.755057], [7.279664, 4.202916, 4.755057], [4.367799, 2.52175, 7.132585], [5.823731, 5.043499, 7.132585], [1.455933, 2.52175, 7.132585], [2.911866, 5.043499, 7.132585], [5.823731, 3.362333, 9.510114], [4.367799, 0.840583, 9.510114], [2.911866, 3.362333, 9.510114], [1.455933, 0.840583, 9.510114], [1.455933, 4.202916, 11.887642], [-0.0, 1.681166, 11.887642], [4.367799, 4.202916, 11.887642], [2.911866, 1.681166, 11.887642]]}, "relaxed_by_dft_angstrom": {"symbols": ["Ag", "Ag", "Ag", "Ag", "Hg", "Ag", "Ag", "Ag", "Ag", "Ag", "Ag", "Ag", "Ag", "Ag", "Ag", "Ag", "Ag", "Ag", "Ag", "Ag", "Ag", "Ag", "Ag", "Ag"], "cell": [[5.823731, 0.0, 0.0], [2.911866, 5.043499, 0.0], [-1.455933, 0.840583, 14.26517]], "positions": [[-0.012025, -0.006854, -0.033224], [1.455857, 2.535591, -0.033224], [2.923779, -0.006878, -0.034032], [4.367809, 2.521744, -0.016692], [1.455922, 0.84059, 2.381358], [2.912246, 3.362113, 2.38294], [4.367744, 0.840936, 2.38279], [5.823399, 3.362204, 2.38279], [2.923417, 1.687736, 4.793648], [4.367885, 4.189627, 4.793648], [5.812264, 1.687787, 4.794034], [7.27964, 4.20293, 4.775159], [4.367581, 2.521875, 7.152516], [5.823799, 5.04346, 7.143761], [1.456129, 2.521954, 7.14369], [2.911787, 5.043227, 7.14369], [5.824595, 3.362624, 9.504881], [4.367978, 0.839689, 9.504881], [2.911047, 3.362805, 9.505817], [1.455753, 0.840687, 9.505881], [1.457483, 4.202021, 11.869281], [-0.000355, 1.681372, 11.871485], [4.366282, 4.201623, 11.868312], [2.912227, 1.683126, 11.868312]]}}, {"cell": "close-packed stack, one Hg in layer 3 from a fault", "k_mesh": [15, 15, 5], "energy_eV": -188718.36372985886, "stress_GPa": [[0.0477, 0.0113, -0.0045], [0.0113, 0.0607, 0.0026], [-0.0045, 0.0026, -0.1332]], "total_site_moment_bohr_magnetons": 0.0, "start_made_by": "the ideal lattice", "start_angstrom": {"symbols": ["Ag", "Ag", "Ag", "Ag", "Ag", "Ag", "Ag", "Ag", "Hg", "Ag", "Ag", "Ag", "Ag", "Ag", "Ag", "Ag", "Ag", "Ag", "Ag", "Ag", "Ag", "Ag", "Ag", "Ag"], "cell": [[5.823731, -0.0, -0.0], [2.911866, 5.043499, -0.0], [-1.455933, 0.840583, 14.26517]], "positions": [[0.0, 0.0, 0.0], [1.455933, 2.52175, -0.0], [2.911866, -0.0, -0.0], [4.367799, 2.52175, -0.0], [1.455933, 0.840583, 2.377528], [2.911866, 3.362333, 2.377528], [4.367799, 0.840583, 2.377528], [5.823731, 3.362333, 2.377528], [2.911866, 1.681166, 4.755057], [4.367799, 4.202916, 4.755057], [5.823731, 1.681166, 4.755057], [7.279664, 4.202916, 4.755057], [4.367799, 2.52175, 7.132585], [5.823731, 5.043499, 7.132585], [1.455933, 2.52175, 7.132585], [2.911866, 5.043499, 7.132585], [5.823731, 3.362333, 9.510114], [4.367799, 0.840583, 9.510114], [2.911866, 3.362333, 9.510114], [1.455933, 0.840583, 9.510114], [1.455933, 4.202916, 11.887642], [-0.0, 1.681166, 11.887642], [4.367799, 4.202916, 11.887642], [2.911866, 1.681166, 11.887642]]}, "relaxed_by_dft_angstrom": {"symbols": ["Ag", "Ag", "Ag", "Ag", "Ag", "Ag", "Ag", "Ag", "Hg", "Ag", "Ag", "Ag", "Ag", "Ag", "Ag", "Ag", "Ag", "Ag", "Ag", "Ag", "Ag", "Ag", "Ag", "Ag"], "cell": [[5.823731, 0.0, 0.0], [2.911866, 5.043499, 0.0], [-1.455933, 0.840583, 14.26517]], "positions": [[0.000118, -6.8e-05, -0.016316], [1.455981, 2.521722, -0.007916], [2.911686, 1e-06, -0.007001], [4.367708, 2.521905, -0.007001], [1.44472, 0.834368, 2.348263], [2.911642, 3.375151, 2.348263], [4.378791, 0.834237, 2.347984], [5.82375, 3.362322, 2.366349], [2.911837, 1.681183, 4.756414], [4.367771, 4.202932, 4.756247], [5.823732, 1.681169, 4.756401], [7.279662, 4.202914, 4.756401], [4.37892, 2.528085, 7.164725], [5.823805, 5.0307, 7.164725], [1.444957, 2.528087, 7.165298], [2.911922, 5.043467, 7.146495], [5.823458, 3.362491, 9.525232], [4.368025, 0.840452, 9.516023], [2.912239, 3.362715, 9.51628], [1.455789, 0.840069, 9.51628], [1.456867, 4.202822, 11.883878], [0.000548, 1.680405, 11.883878], [4.366979, 4.203389, 11.886571], [2.911336, 1.681472, 11.884231]]}}], "run_times": ["r²SCAN equation of state in the DFT code (1 atoms): 14 s on 16 vCPUs (Intel Xeon).", "vibrations with the learned potential PET-OMat (108 atoms): 63 s on 16 vCPUs (Intel Xeon).", "search for sites, and vibrations, with the learned potential PET-OMat (108 atoms): 80 s on 16 vCPUs (Intel Xeon).", "r²SCAN relaxation, 4 runs (24 to 108 atoms): 33 to 163 s each on 16 vCPUs (AMD EPYC, Intel Xeon).", "r²SCAN relaxation, 4 runs (24 atoms): 87 to 328 s each on 60 vCPUs (AMD EPYC, Intel Xeon).", "search for states of lower symmetry with the learned potential PET-OMat (24 atoms): 21 s on 16 vCPUs (AMD EPYC)."]}